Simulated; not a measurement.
{"formula": "Fe3AgN", "space_group": "Pm-3m", "property": "relaxed structure and formation energy", "method": {"name": "r²SCAN", "program": "dft", "known_error": "On magnetic metals in our tests, it missed measured formation enthalpies by 0.08 eV per atom and volumes by 2% on average. Its competing phases and elements may have used any of our builds. Put on one zero, their energies agreed within 0.13 meV per atom in nine of ten, but about one magnetic run in fifty ended in another state."}, "notes": ["A learned potential took the relaxation's first steps, and DFT finished it. No distortion of lower symmetry was looked for, except any that an order of spins or orbitals brings, so the crystal may be unstable against one.", "The hull is built from a list of measured and predicted phases of these elements, in the same method. Most of those were relaxed by a learned potential and then loosely by DFT, which in a few left the potential's cell as it was.", "In our tests the cohesive energies of 22 transition metals missed by 0.4 eV per atom on average, and a compound carries its elements' errors in proportion.", "The states at the Fermi level are averaged over about 0.1 eV.", "The formation energy is relative to ferromagnetic bcc Fe, fcc Ag and N₂ molecules.", "Our list of phases has no other structure of this formula, so none was compared.", "r²SCAN can give a metal moments that are too large, or that the real one lacks, and can choose the wrong order."], "values": {"formation_energy_eV_per_atom": 0.043, "energy_above_hull_meV_per_atom": 117, "cohesive_energy_eV_per_atom": 4.29, "band_gap_eV": 0.0, "states_at_fermi_level_per_eV_per_atom": 0.51, "unenhanced_sommerfeld_coefficient_mJ_per_K2_per_mol_of_atoms": 1.19, "density_g_per_cm3": 8.23, "volume_Å3_per_atom": 11.67, "magnetic_order": "ferromagnetic", "kind_of_order_is_decided_in_this_method": true, "net_moment_μB_per_formula_unit": 8.09, "dimensions_of_bonding": 3, "is_polar": false, "nearest_neighbours_Å": {"Fe–N": 1.94, "Fe–Ag": 2.74}, "neighbours": {"Fe": "2 N at 1.94 Å (180° apart), 8 Fe at 2.74 Å and 4 Ag at 2.74 Å", "Ag": "12 Fe at 2.74 Å [cuboctahedron]", "N": "6 Fe at 1.94 Å [NFe₆ octahedron]"}, "shortest_distances_of_other_pairs_Å": {"Ag–Ag": 3.88}, "lowest_mixture_of_other_formulas": [{"formula": "Fe8N", "space_group": "I4/mmm", "share_of_atoms": 0.514, "formation_energy_eV_per_atom": -0.06, "structure_is_from": "the Materials Project"}, {"formula": "FeN", "space_group": "F-43m", "share_of_atoms": 0.286, "formation_energy_eV_per_atom": -0.15, "structure_is_from": "the Materials Project"}, {"formula": "Ag", "share_of_atoms": 0.2}], "energy_above_that_mixture_meV_per_atom": 117}, "structure": {"cell": {"a": 3.879}, "sites": [["Fe", "3c", 0, 0.5, 0.5], ["Ag", "1a", 0, 0, 0], ["N", "1b", 0.5, 0.5, 0.5]], "relaxed_in": "r²SCAN", "before_relaxation": {"source": "a calculated one from the Alexandria database", "space_group": "Pm-3m", "cell": {"a": 3.891}, "sites": [["Fe", "3c", 0, 0.5, 0.5], ["Ag", "1a", 0, 0, 0], ["N", "1b", 0.5, 0.5, 0.5]]}}, "run_times": {"relaxation_and_ground_state": ["The learned potential PET-OMat, first guess at the structure, which DFT may not use (5 atoms): 7 s on 4 vCPUs (Intel Xeon).", "r²SCAN single point, 11 runs: from 5 s (5 atoms, 256 k-points, spin-polarised) to 29 s (10 atoms, 432 k-points, spin-polarised, light settings) on 4 vCPUs (AMD EPYC), summing to 2.1 min.", "r²SCAN single point, 2 runs (spin-polarised): 9 s (10 atoms, 9×9×9 k-mesh) and 13 s (20 atoms, 256 k-points, light settings) on 16 vCPUs (AMD EPYC).", "r²SCAN relaxation (5 atoms, 686 k-points, spin-polarised, 5 steps): 13 s on 4 vCPUs (AMD EPYC).", "r²SCAN relaxation, 3 runs (spin-polarised): from 8 s (10 atoms, 7×7×7 k-mesh, 6 steps) to 21 s (20 atoms, 200 k-points, 6 steps) on 16 vCPUs (AMD EPYC), summing to 43 s.", "r²SCAN single point (5 atoms, 9×9×9 k-mesh, spin-polarised, light settings): 16 s on 4 vCPUs (AMD EPYC).", "r²SCAN single point with band energies (5 atoms, 1,458 k-points, bands at 140 k-points, spin-polarised): 18 s on 4 vCPUs (AMD EPYC).", "Together these used 29 vCPU-minutes."]}}